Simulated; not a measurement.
{"material": "amorphous La₅₄Zr₄₆ oxide", "family": "amorphous high-κ oxides", "design": {"base": "Zr", "second": "La", "second_percent": 54, "third": null, "third_percent": 0, "fourth": null, "fourth_percent": 0, "nitrogen": 0}, "nominal_atomic_percent": {"La": 19.78, "O": 63.37, "Zr": 16.85}, "method": "One cell of this glass, which learned potentials quenched from the melt and DFT then relaxed. One cell's values scatter about the glass's. Springs kept the hot anions from pairing. So fast a quench leaves more disorder than a real glass has, and the composition may really crystallise or unmix. VASP then calculated the cells in r²SCAN+rVV10 at one k-point, without spin. A cell counts as relaxed if no force is over 0.15 eV/Å. A learned potential proposes how the ions follow a strain or a field, and directions in which it slides are pinned. That can leave one cell's modulus a fifth too high. The moduli are Voigt's averages, an upper bound. Neighbours are counted within 1.32 times the cation's usual distance to its three nearest anions, and their means are over the cations. The mean bond length averages each kind of bond's median. The formation energy is from the elements' crystals and molecules, whose runs had their own cutoff and k-meshes, with no correction. The electrons' responses are plain r²SCAN's. The spectrum is of independent electrons on a finer mesh, with the empty bands raised by HSE06's shift. Tauc's line is fitted where α is 30,000 to 200,000 per cm, and no gap is given where it ends well below the cells' lowest transitions. The index is at 633 nm, from ε∞ in a finite field, with that spectrum's dispersion.", "check_against_measurements": {"summary": "Against measurements on dense films and bulk glasses of oxides and oxynitrides, this method's mean error, and its root-mean-square error in a change, were: density 1% low and 5% (45 cases); Young's modulus 18% low and 21% (29 cases); index 1% high and 3% (34 cases); dielectric constant κ 3% low and 37% (76 cases); Tauc gap 13% low and 23% (31 cases, and 1 with no value). Over amorphous materials of all sorts, they were 1% high and 2% for 50 bond lengths, and 1% high and 13% for 53 coordination numbers. No formation energy or thermal conductivity was compared.", "properties": {"density": {"bar": "met", "least_change_taken_as_resolved": "12%"}, "Young's modulus": {"bar": "missed, with an error in a change of 21% (23% among films), against a bar of 11% and 64% for predicting no change", "least_change_taken_as_resolved": "26%"}, "refractive index": {"bar": "missed, with an error in a change of 4.1% among films, against a bar of 3.5% and 19% for predicting no change", "least_change_taken_as_resolved": "7%"}, "dielectric constant κ": {"bar": "missed, with an error in a change of 37% (45% among films), against a bar of 15% and 90% for predicting no change", "least_change_taken_as_resolved": "57%"}, "Tauc gap": {"bar": "missed, with an error in a change of 23%, against a bar of 9% and 39% for predicting no change", "least_change_taken_as_resolved": "26%"}, "mean bond length": {"bar": "missed, with an error in a change of 2.7% among films, against a bar of 2% and 22% for predicting no change", "least_change_taken_as_resolved": "4%"}, "mean coordination number": {"bar": "missed, with an error in a change of 13% (15% among films), against a bar of 10% and 69% for predicting no change", "least_change_taken_as_resolved": "17%"}}}, "known_limit": "In the comparison with measurements, five of nine films with much La or Zr had a calculated κ of 1.6 to 1.8 times the measured one, though two of LaLuO₃ had a third too little. So a rise in κ that comes from adding either may not be real.", "atoms_in_the_cell": {"La": 20, "O": 64, "Zr": 17}, "density_g_per_cm3": 5.878, "youngs_modulus_gpa": 109.065, "mean_coordination": 6.595, "mean_bond_length_angstrom": 2.33, "formation_energy_ev_per_atom": -3.724, "static_dielectric_constant": 22.172, "refractive_index": 2.1, "tauc_gap_ev": 5.272, "bulk_modulus_gpa": 107.626, "shear_modulus_gpa": 40.968, "electronic_dielectric_constant": 4.27, "hse06_gap_between_levels_at_gamma_ev": 5.251, "failures": [], "structure_from_the_learned_potential": {"cubic_cell_side_angstrom": 11.488, "positions_angstrom": {"La": [[0.01, 4.918, 6.041], [7.363, 10.296, 7.609], [4.623, 3.822, 3.552], [8.855, 10.315, 1.977], [4.34, 10.238, 3.857], [6.712, 1.191, 5.157], [0.535, 10.332, 10.451], [5.706, 2.449, 8.922], [2.414, 6.744, 3.931], [5.16, 10.263, 10.831], [0.691, 6.427, 9.667], [6.438, 7.308, 1.923], [6.13, 6.691, 9.508], [7.21, 4.893, 6.139], [1.363, 1.158, 5.537], [9.561, 1.891, 7.426], [3.141, 4.358, 0.175], [9.213, 2.863, 3.056], [10.726, 6.55, 1.595], [5.335, 7.736, 5.939]], "O": [[9.589, 9.227, 8.288], [9.687, 2.813, 9.9], [3.367, 3.332, 8.255], [5.257, 3.488, 5.947], [10.287, 8.585, 3.162], [2.272, 11.013, 2.892], [11.023, 3.954, 1.813], [5.173, 4.425, 10.42], [6.839, 2.227, 11.219], [7.829, 0.775, 2.993], [0.214, 8.554, 6.331], [0.352, 2.901, 7.374], [4.252, 5.819, 4.977], [6.849, 6.625, 4.489], [7.646, 4.148, 8.37], [2.687, 9.785, 11.417], [2.704, 4.83, 2.482], [1.336, 3.878, 10.19], [11.291, 10.59, 1.35], [10.841, 8.074, 10.958], [4.589, 0.399, 9.404], [11.261, 2.814, 4.427], [10.39, 5.645, 8.158], [4.926, 5.981, 7.618], [1.976, 6.281, 7.222], [7.945, 0.912, 8.872], [4.474, 2.565, 1.228], [8.347, 2.945, 5.428], [10.638, 5.059, 11.015], [5.079, 1.209, 3.48], [9.723, 1.799, 0.854], [9.376, 6.175, 5.701], [9.539, 10.727, 10.731], [1.412, 8.084, 2.178], [7.73, 5.3, 11.216], [2.16, 4.165, 5.34], [7.246, 7.233, 7.332], [8.713, 0.066, 6.173], [3.057, 8.531, 5.296], [5.792, 0.854, 7.2], [2.581, 2.244, 3.591], [11.383, 10.91, 4.543], [3.873, 9.251, 7.838], [6.944, 9.136, 9.615], [2.206, 6.489, 11.425], [8.862, 8.82, 5.877], [5.253, 5.272, 1.655], [7.212, 11.331, 0.473], [8.168, 8.431, 0.673], [7.425, 8.964, 3.287], [4.628, 11.35, 1.405], [4.921, 7.835, 11.353], [8.802, 6.207, 2.642], [6.903, 3.185, 2.366], [1.587, 2.467, 1.169], [1.313, 8.585, 8.986], [0.577, 1.324, 10.258], [8.621, 6.915, 9.442], [0.354, 5.596, 3.761], [11.169, 0.187, 7.251], [3.318, 11.485, 5.536], [4.171, 8.139, 2.559], [5.742, 10.124, 5.82], [2.318, 0.698, 7.836]], "Zr": [[3.07, 8.085, 0.794], [9.082, 4.846, 9.69], [1.106, 3.7, 3.118], [1.608, 2.324, 8.782], [2.049, 8.31, 7.155], [6.23, 1.216, 1.702], [9.239, 7.377, 7.431], [3.028, 1.196, 1.962], [0.564, 9.82, 2.89], [8.571, 1.037, 10.785], [8.953, 8.753, 10.377], [8.697, 7.565, 4.202], [10.438, 10.192, 6.19], [3.646, 4.676, 6.699], [6.41, 4.096, 0.526], [11.256, 2.975, 11.429], [4.069, 11.215, 7.382]]}}, "structure_relaxed_by_dft": {"cubic_cell_side_angstrom": 11.478, "positions_angstrom": {"La": [[0.007, 4.919, 6.016], [7.343, 10.315, 7.615], [4.613, 3.823, 3.547], [8.861, 10.319, 1.963], [4.325, 10.244, 3.853], [6.729, 1.251, 5.144], [0.533, 10.342, 10.457], [5.724, 2.435, 8.889], [2.432, 6.735, 3.909], [5.192, 10.225, 10.854], [0.675, 6.41, 9.666], [6.441, 7.301, 1.935], [6.129, 6.68, 9.506], [7.209, 4.92, 6.126], [1.362, 1.168, 5.525], [9.564, 1.915, 7.413], [3.146, 4.358, 0.147], [9.229, 2.886, 3.04], [10.726, 6.563, 1.595], [5.292, 7.727, 5.988]], "O": [[9.541, 9.259, 8.292], [9.701, 2.802, 9.877], [3.386, 3.282, 8.243], [5.278, 3.486, 5.948], [10.283, 8.591, 3.181], [2.271, 11.018, 2.889], [11.021, 3.964, 1.805], [5.169, 4.405, 10.4], [6.853, 2.229, 11.214], [7.841, 0.783, 2.99], [0.04, 8.406, 6.457], [0.376, 2.887, 7.331], [4.262, 5.819, 4.999], [6.831, 6.651, 4.479], [7.64, 4.112, 8.352], [2.692, 9.781, 11.413], [2.711, 4.839, 2.456], [1.331, 3.88, 10.155], [11.276, 10.608, 1.394], [10.81, 8.073, 10.965], [4.682, 0.309, 9.353], [11.268, 2.797, 4.398], [10.374, 5.595, 8.14], [4.898, 5.955, 7.644], [1.964, 6.249, 7.21], [7.938, 0.922, 8.856], [4.491, 2.575, 1.222], [8.391, 2.991, 5.427], [10.609, 5.055, 11.008], [5.092, 1.208, 3.482], [9.719, 1.814, 0.856], [9.368, 6.184, 5.683], [9.535, 10.721, 10.738], [1.394, 8.066, 2.166], [7.69, 5.323, 11.177], [2.188, 4.155, 5.3], [7.252, 7.214, 7.314], [8.726, 0.083, 6.173], [2.928, 8.559, 5.263], [5.791, 0.859, 7.146], [2.6, 2.249, 3.571], [11.437, 10.846, 4.613], [3.818, 9.183, 7.794], [6.924, 9.109, 9.588], [2.182, 6.476, 11.419], [8.816, 8.839, 5.878], [5.246, 5.276, 1.65], [7.211, 11.329, 0.466], [8.108, 8.447, 0.651], [7.42, 8.992, 3.278], [4.646, 11.352, 1.407], [4.913, 7.807, 11.332], [8.785, 6.229, 2.633], [6.907, 3.207, 2.386], [1.598, 2.482, 1.155], [1.283, 8.585, 8.987], [0.598, 1.309, 10.268], [8.651, 6.912, 9.414], [0.36, 5.593, 3.754], [11.167, 0.175, 7.306], [3.324, 0.032, 5.531], [4.171, 8.142, 2.556], [5.665, 10.078, 5.865], [2.332, 0.647, 7.863]], "Zr": [[3.068, 8.071, 0.789], [9.07, 4.837, 9.672], [1.122, 3.701, 3.099], [1.607, 2.292, 8.766], [1.977, 8.277, 7.152], [6.245, 1.215, 1.704], [9.275, 7.391, 7.413], [3.033, 1.198, 1.939], [0.581, 9.804, 2.914], [8.578, 1.055, 10.77], [8.94, 8.753, 10.364], [8.68, 7.591, 4.199], [10.406, 10.19, 6.233], [3.64, 4.646, 6.704], [6.397, 4.096, 0.524], [11.26, 2.983, 11.416], [4.078, 11.162, 7.361]]}}, "run_times": ["melt and quench on the learned potential PET-MAD-S 1.6 (with VASP's single points, to correct its pressure), 6 runs (101 atoms): 4,371 to 7,516 s each on 4 vCPUs (AMD EPYC, Intel Xeon).", "r²SCAN+rVV10 relaxation in VASP, 6 runs (101 atoms): 406 to 1,103 s each on 16 vCPUs (AMD EPYC, Intel Xeon).", "r²SCAN response to a field in VASP, 4 runs (101 atoms): 2,086 to 3,832 s each on 16 vCPUs (AMD EPYC, Intel Xeon).", "r²SCAN+rVV10 force constants in VASP, 4 runs (101 atoms): 1,072 to 1,584 s each on 16 vCPUs (AMD EPYC, Intel Xeon).", "r²SCAN+rVV10 elastic constants in VASP, 6 runs (101 atoms): 1,488 to 2,418 s each on 16 vCPUs (AMD EPYC).", "HSE06 levels in VASP, 4 runs (101 atoms): 471 to 1,048 s each on 16 vCPUs (AMD EPYC, Intel Xeon).", "r²SCAN optical spectrum in VASP, 4 runs (101 atoms): 873 to 1,551 s each on 16 vCPUs (AMD EPYC, Intel Xeon).", "r²SCAN response to a field in VASP (again, by damped steps, as the Born charges had missed their sum rule) (101 atoms): 4,192 s on 16 vCPUs (AMD EPYC)."]}